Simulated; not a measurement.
{"formula": "TiNi4Rh", "space_group": "F-43m", "property": "plasma frequency and Fermi velocity", "method": {"name": "r²SCAN", "program": "The DFT code and BoltzTraP2 26.3.1", "known_error": "In our tests on 28 metals, its plasma frequencies missed the measured ones by 13% in the median and were mostly too high, most of all in the magnets Fe and FeSn, at 1.7 and 2.6 times the measured."}, "notes": ["BoltzTraP2 interpolated the bands from 256 irreducible k-points. The sums over the Fermi surface are at 300 K, without spin–orbit coupling. The plasma frequency is Drude's, unscreened. All electrons are taken to have one mean free path λ, which isn't calculated. Correlations that make electrons heavier are left out.", "These are the figures of the magnetic order that is given, and can change much with that order.", "The remaining notes are on the crystal's structure and ground state.", "r²SCAN can give a metal moments that are too large, or that the real one lacks, and can choose the wrong order."], "caution": "The crystal's structure or ground state is in some doubt; see the notes after the results.", "structure": {"cell": {"a": 6.575}, "sites": [["Ti", "4a", 0, 0, 0], ["Ni", "16e", 0.6242, 0.6242, 0.6242], ["Rh", "4c", 0.25, 0.25, 0.25]], "relaxed_in": "r²SCAN", "starting_structure": "a calculated one from the Alexandria database"}, "values": {"plasma_frequency_eV": 3.15, "rms_fermi_velocity_1e5_m_per_s": 2.18, "resistivity_times_mean_free_path_1e-16_ohm_m2": 12.0, "spin_polarisation_of_current_percent": -8}, "ground_state": {"method": "r²SCAN", "program": "dft", "energy_above_hull_meV_per_atom": 83, "magnetic_order": "ferrimagnetic"}, "notes_on_the_results": {"notes": ["The mean plasma frequency is 2.14 eV for the majority spin and 2.31 eV for the minority spin, which add in squares. In these sums the two spins have 0.21 and 0.74 states per eV and atom, with root-mean-square velocities of 3.13 and 1.81 × 10⁵ m/s. With one relaxation time, the current's spin polarisation is 8%, in favour of the minority spin.", "The remaining notes are on the crystal's structure and ground state.", "The ground state leaves out spin–orbit coupling, which is strong on Rh, and can change or remove the moments, and with them the order and any gap."]}, "run_times": {"this_property": ["r²SCAN single point with band energies, 2 runs (6 atoms, 11×11×11 k-mesh, spin-polarised): 31 s (bands at 45 k-points) and 64 s (bands at 104 k-points) on 4 vCPUs (Intel Xeon).", "r²SCAN single point with band energies, 3 runs (6 atoms, 11×11×11 k-mesh, spin-polarised): from 18 s (bands at 256 k-points) to 23 s (bands at 320 k-points) on 16 vCPUs (Intel Xeon), summing to 63 s.", "BoltzTraP2, band interpolation and Boltzmann transport, 3 runs (6 atoms, 13 bands): from 8 s (104 irreducible k-points) to 14 s (256 irreducible k-points) on 4 vCPUs (Intel Xeon), summing to 31 s.", "Together these used 25 vCPU-minutes."]}}